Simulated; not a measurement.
{"formula": "InAs", "space_group": "P6_3mc", "property": "vacancy", "of": {"defect": "As vacancy", "charge": 0}, "method": {"name": "r²SCAN+rVV10 supercell, relaxed in a fixed cell", "program": "dft", "known_error": "In 25 pure metals the vacancy's energy was 0.3 eV from the measured one on average and up to 1.1 eV off, and five vacancies other than O's in compounds with a gap were 0.2 to 1.1 eV too low; no alloy or metallic compound was checked, and of magnetic compounds only two oxides, whose O vacancies were 0.3 and 0.9 eV too high."}, "notes": ["It is in a supercell of 72 atoms that repeats every 12.9 Å.", "In the compound the chemical potential of As is at most its element's, and wherever it is lower, the vacancy costs less by as much.", "This functional tends to spread electrons that may really be localised, with a distortion and a deep level, and no starting structure was made to localise a single one.", "Only the neutral defect was calculated, though in a crystal with a gap a charged one may cost less."], "caution": "Some of these results are doubtful; see the notes after them.", "structure": {"cell": {"a": 4.291, "c": 7.054}, "sites": [["In", "2b", "1/3", "2/3", 0], ["As", "2b", "1/3", "2/3", 0.3743]], "relaxed_in": "r²SCAN+rVV10", "starting_structure": "a calculated one from the Open Quantum Materials Database"}, "values": {"formation_energy_with_its_atom_put_in_its_element_eV": 2.7, "the_same_with_no_atom_moved_eV": 2.74, "element_as": "grey As (space group R-3m)", "change_of_net_moment_muB": null}, "ground_state": {"method": "r²SCAN+rVV10", "program": "dft", "energy_above_hull_meV_per_atom": 7, "magnetic_order": "none"}, "notes_on_the_results": {"notes": ["In the unrelaxed cell, electrons or holes crowd the bands, for which our own rough estimate has taken 0.47 eV off. Without such corrections, relaxing gains 0.42 eV.", "Relaxing moves the nearest atoms: 4 In by between 0.43 Å inwards and 0.40 Å outwards. The distances that shorten by 0.4 Å or more, to under 3.6 Å, are 3 In–In from 4.29 to 3.55 Å.", "It has no moment in this cell, where both spins share an odd number of electrons equally, though a lone vacancy would have at least one unpaired. The crystal's gap in r²SCAN+rVV10 is 0.18 eV, and the vacancy leaves 1.0 electrons in the conduction band or near it. Electrons or holes crowd the band of so small a cell, and an estimate of that, 0.26 eV, has been taken off the energy. Even so, the vacancy's energy can lie 0.5 eV from a lone one's.", "A learned potential (PET-OMat) gave DFT its first guess, and found no other low minimum by pushing the atoms around this vacancy. From the undistorted crystal, DFT reached the same energy.", "The remaining notes are on the crystal's structure and ground state.", "The crystal lies 7 meV per atom above another structure of this formula, a measured one (COD 1537448) in space group F-43m.", "In r²SCAN+rVV10, a gap as narrow as this crystal's is often half the real one, or less."]}, "run_times": {"this_property": ["The learned potential PET-OMat, relaxations of a supercell with a vacancy (71 atoms, 1 defect position): 78 s on 16 vCPUs (AMD EPYC).", "r²SCAN+rVV10 relaxation in a fixed cell, 3 runs (2×2×2 k-mesh): from 46 s (72 atoms, 4 steps) to 86 s (71 atoms, 10 steps) on 16 vCPUs (Intel Xeon), summing to 3.5 min.", "r²SCAN+rVV10 single point, 6 runs (71 atoms): from 37 s (2×2×2 k-mesh) to 1.8 min (2×2×2 k-mesh, spin-polarised) on 16 vCPUs (Intel Xeon), summing to 8.4 min.", "r²SCAN+rVV10 single point, 2 runs (4 atoms): 5 s (486 k-points) and 9 s (144 k-points) on 4 vCPUs (Intel Xeon).", "Together these used 3.5 vCPU-hours.", "Its runs, timed or not, include those on the perfect crystal, but not any shared ones behind its element's energy."]}}